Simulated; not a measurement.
{"formula": "K8P2Po", "space_group": "Immm", "property": "electric field gradients and quadrupole couplings", "method": {"name": "r²SCAN+rVV10", "program": "dft", "known_error": "In our tests on 74 crystals, 83 quadrupole couplings of various elements lay typically 10% from the measured ones, and within 25% four times in five, though small ones can be far off."}, "notes": ["The gradients are for atoms at rest. Vzz is the tensor's principal value of largest size. A coupling is the size of eQVzz/h, for the isotope's tabulated quadrupole moment Q (Stone, IAEA, INDC(NDS)-0833, 2021). A site's number counts its element's sites in the structure's order.", "Spin–orbit coupling is left out, which can move the gradients at and beside Po. In our tests it moved some heavy elements' by next to nothing, and Bi's in Bi₂Se₃ by over half.", "We haven't compared a gradient at Po with measurement, so the known error doesn't cover it.", "The remaining notes are on the crystal's structure and ground state.", "Nearly all the compounds of Po from which the hull is built are copies of like elements' compounds, so a missing competing phase is likelier than usual."], "caution": "The crystal's structure or ground state is in some doubt; see the notes after the results.", "values": {"sites": {"K1": {"Vzz_1e21_V_per_m2": -2.32, "asymmetry": 0.15, "Vzz_axis": "along c", "isotope": "39K", "quadrupole_coupling_size_MHz": 3.39, "highest_NQR_line_MHz": 1.7}, "K2": {"Vzz_1e21_V_per_m2": 1.54, "asymmetry": 0.7, "Vzz_axis": "along b", "isotope": "39K", "quadrupole_coupling_size_MHz": 2.25, "highest_NQR_line_MHz": 1.21}, "K3": {"Vzz_1e21_V_per_m2": 1.86, "asymmetry": 0.21, "Vzz_axis": "at 74° to its shortest bond (to P)", "isotope": "39K", "quadrupole_coupling_size_MHz": 2.72, "highest_NQR_line_MHz": 1.37}, "P": {"Vzz_1e21_V_per_m2": -1.88, "asymmetry": 0.1}, "Po": {"Vzz_1e21_V_per_m2": 12.8, "asymmetry": 0.48}}}, "structure": {"cell": {"a": 5.444, "b": 8.374, "c": 16.658}, "sites": [["K", "4g", 0, 0.304, 0], ["K", "4i", 0, 0, 0.1691], ["K", "8l", 0, 0.2223, 0.3361], ["P", "4j", 0.5, 0, 0.3177], ["Po", "2b", 0, 0.5, 0.5]], "relaxed_in": "r²SCAN+rVV10", "starting_structure": "a guess, made by putting other elements into another crystal's structure, with its cell estimated from like compounds, by learned potentials and a fit to DFT's volumes"}, "ground_state": {"method": "r²SCAN+rVV10", "program": "dft", "energy_above_hull_meV_per_atom": 9, "magnetic_order": "none"}, "notes_on_the_results": {"notes": ["The remaining notes are on the crystal's structure and ground state.", "Spin–orbit coupling narrows the gap in r²SCAN+rVV10 little, if at all. In our tests on such compounds of Pb, Bi or Po, that gap was typically 20 to 30% narrower than HSE06's, which may itself be too wide."]}, "run_times": {"this_property": ["r²SCAN+rVV10 single point with electric field gradients (11 atoms, 120 k-points): 47 s on 4 vCPUs (Intel Xeon)."]}}